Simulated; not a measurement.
{"formula": "Co", "space_group": "P6_3/mmc", "property": "electric field gradients and quadrupole couplings", "method": {"name": "r²SCAN", "program": "dft", "known_error": "In our tests on 74 crystals, none a known magnet or with a U, 83 quadrupole couplings lay typically 10% from the measured ones, but small ones can be far off, and in four salts with nearly degenerate d orbitals Fe's Mössbauer splittings were mostly 1.6 to 3 times too large."}, "notes": ["The gradients are for atoms at rest. Vzz is the tensor's principal value of largest size. A coupling is the size of eQVzz/h, for the isotope's tabulated quadrupole moment Q (Stone, IAEA, INDC(NDS)-0833, 2021). A site's number counts its element's sites in the structure's order.", "The gradients are those of the magnetic state, whose order, uneven filling of the orbitals or slight distortion can give a site a gradient or an asymmetry that the structure's symmetry forbids. Where it makes a site's atoms differ, the largest is given. An NQR line leaves out the hyperfine field of that order, which would split it.", "The remaining notes are on the crystal's structure and ground state.", "A crystal with this formula and space group has been made, but this one began from another, predicted structure, and needn't have the same arrangement of atoms.", "r²SCAN can give a metal moments that are too large, or that the real one lacks, and can choose the wrong order."], "structure": {"cell": {"a": 2.472, "c": 8.072}, "sites": [["Co", "2a", 0, 0, 0], ["Co", "2c", "1/3", "2/3", 0.25]], "relaxed_in": "r²SCAN", "starting_structure": "a calculated one from the Alexandria database"}, "values": {"sites": {"Co1": {"Vzz_1e21_V_per_m2": -0.93, "asymmetry": 0.0, "Vzz_axis": "along c", "isotope": "59Co", "quadrupole_coupling_size_MHz": 9.43, "highest_NQR_line_MHz": 2.02}, "Co2": {"Vzz_1e21_V_per_m2": 1.16, "asymmetry": 0.0, "Vzz_axis": "along c", "isotope": "59Co", "quadrupole_coupling_size_MHz": 11.8, "highest_NQR_line_MHz": 2.53}}}, "ground_state": {"method": "r²SCAN", "program": "dft", "energy_above_hull_meV_per_atom": 23, "magnetic_order": "ferromagnetic"}, "notes_on_the_results": {"notes": ["By Löwdin's projections, Co1's d orbitals hold 7.78 electrons, and dxy + dx²−y² − (dxz + dyz)/2 − dz² is −0.02, with z along the axis of Vzz; Co2's d orbitals hold 7.77 electrons, and dxy + dx²−y² − (dxz + dyz)/2 − dz² is +0.03, with z along the axis of Vzz. These counts move charge from anions to cations, so they compare only between sites with like neighbours, and to about 0.03 electron. A positive imbalance makes Vzz more positive, but uneven p orbitals, which aren't counted, often outweigh it.", "The remaining notes are on the crystal's structure and ground state.", "The crystal lies 23 meV per atom above another structure of this formula, one from the Materials Project in space group Im-3m."]}, "run_times": {"this_property": ["r²SCAN single point with electric field gradients, 2 runs (4 atoms, spin-polarised): 32 s (10,890 k-points) and 63 s (28,350 k-points) on 16 vCPUs (AMD EPYC).", "r²SCAN single point (4 atoms, 6,561 k-points, spin-polarised): 59 s on 4 vCPUs (AMD EPYC).", "Together these used 29 vCPU-minutes."]}}